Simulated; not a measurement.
{"formula": "Ba2Sr3Si7", "space_group": "P-62m", "property": "optical response and colour of a metal", "method": {"name": "r²SCAN", "program": "dft", "known_error": "In our tests on 21 metals, its reflectance near 633 nm missed the measured one by 4 percentage points in the median, but by 19 to 28 in copper, TiN and AuAl₂, and in an earlier test by 38 in VN."}, "notes": ["The spectrum is that of independent particles, without local fields or spin–orbit coupling. The free electrons' damping isn't calculated, but taken as 0.1 eV. The transitions between bands are smeared by 0.1 eV, and their lifetimes, which would smooth peaks and dips, are left out.", "A reflectance is a flat surface's at normal incidence, and the colour is that of its mirror reflection in daylight. They and ε are means over polarisations. The film is free-standing and has that mean ε, and the sunlight is AM1.5G. The sphere is far smaller than the wavelength, and a value for a range is a mean over photon energy. The dip is the lowest clear local minimum from 390 to 750 nm, and its place is only rough.", "The lowest plasmon is taken as the first energy at which ε₁ rises through zero with an ε₂ under 2, or under 5 if that zero is sharp. The strongest peak of energy loss can lie far higher. Over 8 eV ε₁ often grazes zero, so the plasmon can be many eV wide, and another zero could have counted. Its energy hasn't been tested against measurement."], "caution": "Some of these results are doubtful; see the notes after them.", "values": {"unscreened_plasma_energy_of_free_electrons_eV": 2.28, "least_unscreened_plasma_energy_over_polarisations_eV": 0.8, "polarisation_of_plasmon_and_onset": "along c", "lowest_plasmon_eV": 11.99, "interband_onset_eV": null, "reflectance_percent": {"450 nm": 44, "550 nm": 40, "633 nm": 35, "650 nm": 34}, "permittivity_at_633_nm": {"ε1": 10, "ε2": 8.3}, "dip_in_reflectance": {"wavelength_nm": 650, "reflectance_percent": 34}, "interband_ε2": {"0.5 eV": 20, "0.75 eV": 15, "1 eV": 9.6, "1.25 eV": 12, "1.5 eV": 11, "2 eV": 8.8, "3 eV": 19, "5 eV": 8.0}, "colour_CIELAB": {"L*": 68, "a*": -2, "b*": -6, "C*": 6}, "sunlight_absorbed_by_an_opaque_piece_percent": 59, "daylight_through_a_10_nm_film_percent": 35, "width_of_hyperbolic_range_eV": 0.21, "absorption_of_a_small_sphere_in_water_um2_per_um3": {"400 to 700 nm": 11, "700 to 1350 nm": 6.2}, "mean_interband_ε2_from_800_to_2500_nm": 14}, "structure": {"cell": {"a": 9.428, "c": 4.145}, "sites": [["Ba", "2c", "1/3", "2/3", 0], ["Sr", "3g", 0.259, 0, 0.5], ["Si", "1a", 0, 0, 0], ["Si", "3f", 0.7422, 0, 0], ["Si", "3g", 0.6012, 0, 0.5]], "relaxed_in": "r²SCAN", "starting_structure": "a calculated one from the Open Quantum Materials Database"}, "ground_state": {"method": "r²SCAN", "program": "dft", "energy_above_hull_meV_per_atom": 4, "magnetic_order": "none"}, "notes_on_the_results": {"notes": ["The free electrons' plasma energy is 2.28 eV (0.8 across c and 3.8 along c). The plasmon is given for light polarised along c, where the crystal conducts best. That polarisation's ε₁ first rises through zero at 0.84 eV, but with an ε₂ of 8.8 that is too damped to count as a plasmon. The lowest zero that is sharp, or has little loss, is the plasmon at 11.99 eV.", "Up to 8 eV, the mean ε₂ of the transitions between bands has local peaks of 26 at 0.6 eV, 13 at 1.3 eV and 19 at 3.0 eV. For light polarised along c, the ε₂ of the transitions between bands is already over 1 at 0.3 eV, the lowest energy that is looked at, so no onset is given. A clear window, in which it stays under 1 just above the plasmon, is looked for only where the plasmon lies under 5 eV.", "At 633 nm, by axis, ε is 13 + 9.6i across c and 3.7 + 5.8i along c. Depending on the polarisation, it reflects 39% across c and 26% along c, a contrast of 12 points by the unrounded values.", "Between 0.5 and 5 eV, a small sphere of it in water absorbs with its most prominent peak at 1.84 eV, where its cross-section for each volume is 9.6 μm² per μm³ and ε is 2.1 + 7.8i for the polarisation that absorbs most. By 5 eV that cross-section has risen further, to 68. The sphere's plasmon needs ε₁ near −3.5 and a small ε₂.", "From 0.3 eV, the lowest energy that is looked at, to 0.51 eV the crystal is hyperbolic: ε₁ is negative for one polarisation and positive for another, and in both larger in size than ε₂. The loss matters least at 0.40 eV, where ε is 29 + 19i across c and −65 + 26i along c. Its upper end is set by the positive ε₁, and just beyond it ε is 29 + 30i across c.", "Its free electrons move almost only along one direction. Such a metal often opens a gap by a Peierls distortion, which needs a larger cell or less symmetry than the relaxation allows."]}, "run_times": {"this_property": ["r²SCAN single point with independent-particle optics (12 atoms, 275 k-points, 153 bands, k·p interpolation between the k-points): 2.2 min on 4 vCPUs (AMD EPYC)."]}}